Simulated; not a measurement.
{"formula": "NaAgCaCl4", "space_group": "Imma", "property": "spin–orbit splittings at the band edges", "method": {"name": "r²SCAN with spin–orbit coupling", "program": "dft", "known_error": "In our tests on 11 semiconductors with no atom heavier than tellurium, r²SCAN's split-off energies were typically 5% under the measured ones (in Carrier and Wei, arXiv:cond-mat/0403409), while its gaps are usually too narrow, and its spin splittings have had only one test against measurement (Sakano et al., arXiv:1205.3005)."}, "notes": ["The bands, and so the gap, were made self-consistent with spin–orbit coupling, with no atom moved.", "The crystal has an inversion, which with time reversal keeps every level twofold, so no band's spins are split.", "The remaining notes are on the crystal's structure and ground state.", "r²SCAN+rVV10 puts Cu's and Ag's filled d levels too high, so such a compound's gap is typically 1 to 2 eV too narrow, and can close."], "structure": {"cell": {"a": 7.786, "b": 8.2, "c": 11.23}, "sites": [["Na", "4c", 0.25, 0.25, 0.25], ["Ag", "4e", 0, 0.25, 0.6462], ["Ca", "4a", 0, 0, 0], ["Cl", "8h", 0, 0.0173, 0.2399], ["Cl", "8i", 0.2355, 0.25, 0.0013]], "relaxed_in": "r²SCAN+rVV10", "starting_structure": "a calculated one from the Alexandria database"}, "values": {"r²SCAN_gap_without_the_coupling_eV": 3.92, "r²SCAN_gap_with_the_coupling_eV": 3.85, "valence_top_at": "Γ", "conduction_bottom_at": "Γ", "valence_spin_splitting_meV": 0, "valence_spin_splitting_coefficient_α_eV_Å": 0, "conduction_spin_splitting_meV": 0, "conduction_spin_splitting_coefficient_α_eV_Å": 0}, "ground_state": {"method": "r²SCAN+rVV10", "program": "dft", "energy_above_hull_meV_per_atom": 32, "magnetic_order": "none"}, "notes_on_the_results": {"notes": ["Without the coupling, neither edge is a threefold level that lies clear of the other bands, so no split-off energy is given."]}, "run_times": {"this_property": ["r²SCAN single point, 2 runs (14 atoms): 7 s (3×3×3 k-mesh) and 18 s (5×5×5 k-mesh) on 4 vCPUs (AMD EPYC).", "r²SCAN single point with band energies (14 atoms, 3×3×3 k-mesh, bands at 53 k-points): 10 s on 16 vCPUs (Intel Xeon).", "r²SCAN single point with band energies (14 atoms, 3×3×3 k-mesh, bands at 10 k-points): 10 s on 4 vCPUs (AMD EPYC).", "r²SCAN+SOC single point with band energies (14 atoms, 3×3×3 k-mesh, with a search for the band edges over many further k-points): 8 s on 16 vCPUs (AMD EPYC).", "Together these used 7.1 vCPU-minutes."]}}